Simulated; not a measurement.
{"material": "La₄Rh₃ on AlGaSb₂(110)", "family": "metallic compounds on III–V and II–VI semiconductors", "design": {"semiconductor": "AlGaSb2", "face": "(110)", "contact": "La4Rh3"}, "name": "La₄Rh₃ on AlGaSb₂(110)", "semiconductor": "AlGaSb2", "semiconductor_face": "(110)", "contact": "La4Rh3", "contact_structure": "relaxed from COD 1541074", "contact_space_group": "I-43d", "spin": "none, so any magnetic order is left out", "terminating_element": null, "segregated_element": null, "method": "Periodic cells of alternating semiconductor and contact, each with two interfaces and its own orientation of the contact, which takes the strain. The learned potential PET-MAD chose each cell's endings and arrangement. Our DFT code then relaxed all but the semiconductor's middle in r²SCAN (with that build's own PAW datasets, at 480 eV). That build's own runs of the bulk crystals set its energies and levels against tables of the crystals' lattices, energies of formation and HSE06 band edges. Those tables and the comparison with measurements were made beforehand, with older builds of our DFT code. The potential searched the cell twice, on slabs with 6 and with 12 Å of the contact, and the first structure was kept unless the second was over 0.02 J/m² lower by that potential. A barrier joins r²SCAN's Fermi level to the bulk's HSE06 band edges through the electrostatic potential in that middle, with spin–orbit coupling in the valence edge. It and the interface energy are means of the cell's two interfaces. The interface energy is against the bulk semiconductor and the strained contact, whose strain energy is the learned potential's, at the chemical potentials given, which are in the middle of any range that is left free, and against the pure element for any added atoms. That with no reservoir has each cell at the potentials that favour it least, of those that the two crystals allow with the difference between the two mixed elements held as given. A relaxation has settled once its forces are under 0.12 eV/Å and the next step promises under 0.03 eV, or once they are under 0.35 eV/Å and two steps have gained under 0.03 eV.", "check_against_measurements": {"summary": "This method failed its comparison with measurements on such contacts. Against 47 published barriers of cleanly laid contacts on III–V crystals, nearly all pure metals and two on an antimony-covered face, it was 0.30 eV off (root mean square), and 0.19 eV too low on average. The difference between two contacts on one crystal was 0.22 eV off, which is worse than the 0.17 eV of predicting none, though the difference between two semiconductors under one metal did beat that. These compounds, the ordered alloys and interface energies are unchecked. So these values are this method's, and aren't known to be a real contact's.", "properties": {}}, "notes": ["every interface is clean and at 0 K; the search lets the outer 3 to 4 Å of each crystal mix, which for a reactive metal can take up most or all of the contact, as that may be only 11 Å thick", "the search is short and can miss the lowest arrangement, and the barriers have no image lowering or band bending", "the k-mesh is shifted to leave out the zone's centre, so states at a band's very edge aren't sampled; a negative barrier means that the Fermi level lies in the band, and its size is rough", "VASP supplied the band edges' small steps from the k-mesh to the true extrema, and the spin–orbit shift", "the two mixed elements' chemical potentials differ as the energies of formation of AlSb and GaSb do, or as nearly as the contact allows", "AlGaSb₂ is an ordered crystal, which stands for the alloy with equal parts", "a parent compound's calculated gap is 0.2 to 0.4 eV too narrow, so this crystal's is probably narrower than the real alloy's"], "caution": "Some of these results are doubtful; see the notes after them.", "electron_barrier_eV": 0.32, "hole_barrier_eV": 0.53, "hse06_band_gap_eV": 0.85, "interface_energy_J_per_m2": -0.88, "interface_energy_with_no_reservoir_J_per_m2": -0.59, "values_are": "means over the cells", "cells_without_a_result": 0, "barrier_standard_error_eV": 0.18, "barrier_standard_error_is": "from the difference between a cell's two interfaces", "chemical_potentials_against_the_elements_eV": {"Al": -0.3, "Ga": -0.23, "Sb": -0.23, "La": -0.65, "Rh": -0.87}, "cells": [{"contact_face": "(110)", "contact_strains_percent": [-3.1, -3.2], "area_angstrom2": 53.6, "formula": "Al12Ga14La16Rh10Sb27", "electron_barrier_eV": 0.32, "hole_barrier_eV": 0.53, "interface_energy_J_per_m2": -0.88, "rough_electron_barriers_at_the_semiconductors_upper_and_lower_faces_from_the_field_in_its_middle_eV": [0.5, 0.14], "k_mesh": [4, 4, 1], "largest_force_eV_per_angstrom": 0.091, "relaxation_settled": true, "thickest_mixed_layer_angstrom": 4.7, "contact_atoms": 26, "contact_atoms_over_3.6_angstrom_from_the_semiconductors": 3, "structure_from_the_learned_potential": {"lattice_angstrom": [[4.358, 6.152, 0.0], [-4.358, 6.152, 0.0], [0.832, 5.092, 41.07]], "species": ["La", "Rh", "Ga", "Sb", "Rh", "La", "Sb", "Rh", "La", "La", "Sb", "Ga", "La", "Sb", "Sb", "Al", "Al", "Ga", "Sb", "Sb", "Ga", "Sb", "Al", "Sb", "Al", "Ga", "Sb", "Ga", "Sb", "Sb", "Al", "Sb", "Al", "Ga", "Sb", "Ga", "Sb", "Sb", "Al", "Sb", "Al", "Ga", "Sb", "Ga", "Sb", "Sb", "Al", "Sb", "Al", "Ga", "Sb", "Ga", "Sb", "Al", "Sb", "Sb", "Al", "Sb", "La", "La", "La", "Rh", "Rh", "Sb", "Ga", "Ga", "La", "Rh", "La", "Rh", "La", "La", "La", "Rh", "Rh", "Rh", "La", "La", "La"], "cartesian_positions_angstrom": [[-0.579, 1.658, -17.108], [1.316, 6.686, -16.436], [-0.586, 4.968, -16.302], [-0.917, 11.069, -15.456], [-2.827, 6.331, -15.37], [-0.302, 7.862, -14.694], [0.708, 2.79, -14.432], [3.094, 7.098, -13.855], [-2.206, 4.683, -13.55], [2.147, 4.945, -12.459], [1.418, 8.094, -12.003], [-0.998, 6.879, -11.576], [0.282, 1.589, -11.436], [0.02, 4.665, -9.981], [0.061, 10.998, -9.908], [-1.609, 8.927, -9.925], [-2.222, 3.215, -9.714], [-0.022, 6.087, -7.656], [-2.166, 7.698, -7.633], [2.132, 7.693, -7.637], [4.334, 6.194, -7.601], [-0.0, 10.772, -5.448], [2.179, 3.076, -5.448], [-0.0, 4.62, -5.448], [-2.179, 3.076, -5.448], [4.358, 6.152, -3.269], [-2.179, 7.684, -3.269], [-0.0, 6.152, -3.269], [2.179, 7.684, -3.269], [-0.0, 10.772, -1.09], [2.179, 3.076, -1.09], [-0.0, 4.62, -1.09], [-2.179, 3.076, -1.09], [4.358, 6.152, 1.09], [-2.179, 7.684, 1.09], [-0.0, 6.152, 1.09], [2.179, 7.684, 1.09], [-0.0, 10.772, 3.269], [2.179, 3.076, 3.269], [-0.0, 4.62, 3.269], [-2.179, 3.076, 3.269], [4.358, 6.152, 5.448], [-2.179, 7.684, 5.448], [0.0, 6.152, 5.448], [2.179, 7.684, 5.448], [0.004, 4.637, 7.605], [2.15, 3.066, 7.62], [-0.009, 10.73, 7.634], [-2.157, 3.079, 7.636], [-0.003, 6.236, 9.725], [-2.234, 7.663, 9.78], [-0.033, 12.235, 9.836], [2.21, 7.714, 9.856], [2.061, 3.098, 11.907], [0.065, 4.836, 11.92], [0.011, 10.702, 12.106], [2.27, 9.036, 12.223], [1.064, 1.813, 14.068], [2.636, 6.293, 14.338], [-1.574, 4.973, 14.6], [-0.334, 8.827, 14.934], [0.513, 3.801, 15.827], [0.541, 10.687, 16.688], [-1.825, 2.649, 16.806], [0.294, 6.232, 16.948], [2.478, 4.569, 17.094], [-3.309, 7.058, 17.283], [-0.989, 8.243, 17.976], [0.331, 3.835, 19.262], [-2.342, 4.253, 19.108], [1.718, 7.582, 19.752], [-0.478, 10.616, 19.928], [-1.611, 6.86, 20.415], [0.081, 1.425, 20.841], [1.163, 5.383, 21.548], [0.05, 9.033, 22.314], [-1.712, 3.807, 22.496], [3.759, 6.163, 22.973], [1.825, 2.999, 23.18]]}, "structure_relaxed_in_r2scan": {"lattice_angstrom": [[4.358, 6.152, 0.0], [-4.358, 6.152, 0.0], [0.831, 5.156, 41.081]], "species": ["La", "Rh", "Ga", "Sb", "Rh", "La", "Sb", "Rh", "La", "La", "Sb", "Ga", "La", "Sb", "Sb", "Al", "Al", "Ga", "Sb", "Sb", "Ga", "Sb", "Al", "Sb", "Al", "Ga", "Sb", "Ga", "Sb", "Sb", "Al", "Sb", "Al", "Ga", "Sb", "Ga", "Sb", "Sb", "Al", "Sb", "Al", "Ga", "Sb", "Ga", "Sb", "Sb", "Al", "Sb", "Al", "Ga", "Sb", "Ga", "Sb", "Al", "Sb", "Sb", "Al", "Sb", "La", "La", "La", "Rh", "Rh", "Sb", "Ga", "Ga", "La", "Rh", "La", "Rh", "La", "La", "La", "Rh", "Rh", "Rh", "La", "La", "La"], "cartesian_positions_angstrom": [[-0.563, 1.642, -17.126], [1.276, 6.829, -16.462], [-0.562, 4.996, -16.16], [-0.937, 11.156, -15.368], [-2.846, 6.356, -15.315], [-0.374, 7.876, -14.586], [0.649, 2.862, -14.453], [3.149, 7.192, -13.834], [-2.278, 4.595, -13.452], [2.096, 4.894, -12.393], [1.416, 8.003, -11.916], [-0.977, 6.713, -11.54], [0.281, 1.538, -11.459], [0.024, 4.649, -9.904], [0.052, 10.947, -9.905], [-1.656, 8.877, -10.018], [-2.214, 3.206, -9.694], [-0.02, 6.101, -7.642], [-2.159, 7.714, -7.649], [2.153, 7.682, -7.623], [4.359, 6.181, -7.617], [0.0, 10.772, -5.448], [2.179, 3.076, -5.448], [0.0, 4.62, -5.448], [-2.179, 3.076, -5.448], [4.358, 6.152, -3.269], [-2.179, 7.684, -3.269], [0.0, 6.152, -3.269], [2.179, 7.684, -3.269], [0.0, 10.772, -1.09], [2.179, 3.076, -1.09], [0.0, 4.62, -1.09], [-2.179, 3.076, -1.09], [4.358, 6.152, 1.09], [-2.179, 7.684, 1.09], [0.0, 6.152, 1.09], [2.179, 7.684, 1.09], [0.0, 10.772, 3.269], [2.179, 3.076, 3.269], [0.0, 4.62, 3.269], [-2.179, 3.076, 3.269], [4.358, 6.152, 5.448], [-2.179, 7.684, 5.448], [0.0, 6.152, 5.448], [2.179, 7.684, 5.448], [0.008, 4.642, 7.595], [2.154, 3.066, 7.613], [-0.006, 10.735, 7.621], [-2.153, 3.078, 7.635], [0.019, 6.224, 9.714], [-2.22, 7.637, 9.75], [-0.03, 12.227, 9.824], [2.225, 7.718, 9.838], [2.099, 3.077, 11.87], [0.119, 4.853, 11.925], [0.062, 10.662, 12.058], [2.317, 9.02, 12.218], [1.145, 1.8, 14.051], [2.694, 6.225, 14.302], [-1.536, 5.002, 14.608], [-0.208, 8.79, 14.87], [0.486, 3.753, 15.781], [0.524, 10.578, 16.718], [-1.805, 2.622, 16.828], [0.405, 6.219, 16.936], [2.451, 4.401, 17.051], [-3.315, 7.059, 17.224], [-0.979, 8.125, 18.027], [0.276, 3.903, 19.303], [-2.437, 4.278, 19.168], [1.634, 7.666, 19.825], [-0.51, 10.736, 19.872], [-1.732, 6.987, 20.476], [-0.004, 1.504, 20.866], [1.162, 5.324, 21.565], [-0.013, 9.214, 22.414], [-1.772, 3.892, 22.612], [3.749, 6.215, 23.092], [1.82, 3.05, 23.269]]}}], "notes_on_the_results": {"notes": ["at electron barriers under 0.15 eV the Fermi level is inside r²SCAN's own conduction band, whose electrons may hold the barrier up", "in its cell the two crystals have mixed, so the interface isn't abrupt: the barrier there is that of the mixed layer found, and not of the contact's own crystal and face, and the interface energy includes the heat of that reaction, as far as this thin cell and short search let it go", "the search could add or remove atoms at the chemical potentials given, as if from a reservoir, and the interface energy includes what that gained; had the two crystals been their only source, with pure elements left over or the alloy's proportions shifted, the same cells would give −0.59 J/m², or less if those elements reacted in turn"]}, "run_times": ["structure search with the learned potential PET-MAD (84 atoms): 464 s on 16 vCPUs (AMD EPYC).", "structure search with the learned potential PET-MAD (79 atoms): 647 s on 16 vCPUs (AMD EPYC).", "r²SCAN relaxation of a contact's cell in our DFT code (79 atoms): 137 s on 16 vCPUs (Intel Xeon).", "r²SCAN single point of a contact's cell in our DFT code (79 atoms): 98 s on 16 vCPUs (AMD EPYC).", "r²SCAN single point of the bulk semiconductor in our DFT code (4 atoms): 7 s on 16 vCPUs (Intel Xeon).", "r²SCAN single points of the bulk references in our DFT code, 6 runs (1 to 14 atoms): 4 to 50 s each on 8 vCPUs (AMD EPYC, Intel Xeon).", "r²SCAN single points of the bulk references in our DFT code (1 atoms): 5 s on 16 vCPUs (AMD EPYC)."]}